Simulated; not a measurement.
{"formula": "CaMn3Cl8", "space_group": "R-3m", "property": "electric field gradients and quadrupole couplings", "method": {"name": "r²SCAN+U+rVV10 (U = 1.7 eV on Mn)", "program": "dft", "known_error": "In our tests on 74 crystals, none a known magnet or with a U, 83 quadrupole couplings lay typically 10% from the measured ones, but small ones can be far off, and in four salts with nearly degenerate d orbitals Fe's Mössbauer splittings were mostly 1.6 to 3 times too large."}, "notes": ["The gradients are for atoms at rest. Vzz is the tensor's principal value of largest size. A coupling is the size of eQVzz/h, for the isotope's tabulated quadrupole moment Q (Stone, IAEA, INDC(NDS)-0833, 2021). A site's number counts its element's sites in the structure's order.", "The gradients are those of the magnetic state, whose order, uneven filling of the orbitals or slight distortion can give a site a gradient or an asymmetry that the structure's symmetry forbids. Where it makes a site's atoms differ, the largest is given. An NQR line leaves out the hyperfine field of that order, which would split it.", "The remaining notes are on the crystal's structure and ground state.", "In our tests on five chlorides and bromides, the gap in r²SCAN with a U was up to 1.5 eV too narrow.", "r²SCAN+U+rVV10 can choose the wrong magnetic order, or give one to a crystal that really has none."], "caution": "Some of these results are doubtful; see the notes after them.", "values": {"sites": {"Ca": {"Vzz_1e21_V_per_m2": 1.19, "asymmetry": 0.0, "isotope": "43Ca", "quadrupole_coupling_size_MHz": 1.18, "highest_NQR_line_MHz": 0.252}, "Mn": {"Vzz_1e21_V_per_m2": 1.41, "asymmetry": 0.47, "isotope": "55Mn", "quadrupole_coupling_size_MHz": 11.3, "highest_NQR_line_MHz": 3.25}, "Cl1": {"Vzz_1e21_V_per_m2": -3.36, "asymmetry": 0.0, "Vzz_axis": "along c", "isotope": "35Cl", "quadrupole_coupling_size_MHz": 6.64, "highest_NQR_line_MHz": 3.32}, "Cl2": {"Vzz_1e21_V_per_m2": 3.78, "asymmetry": 0.98, "isotope": "35Cl", "quadrupole_coupling_size_MHz": 7.47, "highest_NQR_line_MHz": 4.29}}}, "structure": {"cell": {"a": 7.57, "c": 17.396}, "sites": [["Ca", "3a", 0, 0, 0], ["Mn", "9e", 0.5, 0, 0], ["Cl", "6c", 0, 0, 0.2538], ["Cl", "18h", 0.1576, 0.8424, 0.5862]], "relaxed_in": "r²SCAN+U+rVV10 (U = 1.7 eV on Mn)", "starting_structure": "a calculated one from the Alexandria database"}, "ground_state": {"method": "r²SCAN+U+rVV10", "program": "dft", "energy_above_hull_meV_per_atom": 20, "magnetic_order": "antiferromagnetic", "kind_of_order_is_decided_in_this_method": false}, "notes_on_the_results": {"notes": ["By Löwdin's projections, Cl1's p orbital along the axis of Vzz holds 1.90 electrons, and the two across it 1.87 each on average; Cl2's p orbital along the axis of Vzz holds 1.84 electrons, and the two across it 1.87 each on average. These counts move charge from anions to cations, so they compare only between sites with like neighbours, and to about 0.03 electron. In our tests an imbalance of under 0.2 electron followed the gradient poorly.", "Where the asymmetry is near 1, Vzz's sign and axis say little.", "The remaining notes are on the crystal's structure and ground state.", "The crystal's relaxation began in space group C2/m with 12 atoms in the primitive cell, and ended within 0.03 Å of the higher symmetry of space group R-3m.", "The magnetic order is undecided, since the lowest states are too close to rank with confidence.", "The gap depends on the order: in r²SCAN+U+rVV10 and on the same k-points, another state, with a net moment of 15.0 μB per formula unit, has a gap that is 0.19 eV narrower."]}, "run_times": {"this_property": ["r²SCAN+U+rVV10 single point with electric field gradients (24 atoms, 72 k-points, spin-polarised): 23 s on 16 vCPUs (AMD EPYC).", "r²SCAN+U+rVV10 single point (24 atoms, 72 k-points, spin-polarised): 51 s on 16 vCPUs (Intel Xeon).", "Together these used 20 vCPU-minutes."]}}